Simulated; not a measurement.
{"formula": "ScPt2Al4", "space_group": "Pnma", "property": "relaxed structure and formation energy", "method": {"name": "r²SCAN", "program": "dft", "known_error": "On alloys and other crystals with few anions or none in our tests, it missed measured formation enthalpies by 0.05 eV per atom and volumes by 1.5% on average. Its competing phases and elements may have used any of our builds. Put on one zero, their energies agreed within 0.13 meV per atom in nine of ten, but about one magnetic run in fifty ended in another state."}, "notes": ["A learned potential took the relaxation's first steps, and DFT finished it. No distortion of lower symmetry was looked for, except any that an order of spins or orbitals brings, so the crystal may be unstable against one.", "The values with spin–orbit coupling rest on a further run, with no atom moved. All the others leave it out.", "The hull is built from a list of measured and predicted phases of these elements, in the same method. Most of those were relaxed by a learned potential and then loosely by DFT, which in a few left the potential's cell as it was.", "In our tests the cohesive energies of 22 transition metals missed by 0.4 eV per atom on average, and a compound carries its elements' errors in proportion.", "The states at the Fermi level are averaged over about 0.1 eV.", "A label such as Pt1 counts that element's sites, in the structure's order.", "The formation energy is relative to hcp Sc (ferromagnetic in r²SCAN, unlike the real metal; the moments lower that metal by about 40 meV per Sc atom), fcc Pt and fcc Al.", "Our list of phases has no other structure of this formula, so none was compared."], "structure": {"cell": {"a": 16.756, "b": 4.171, "c": 6.669}, "sites": [["Sc", "4c", 0.1419, 0.25, 0.0249], ["Pt", "4c", 0.2162, 0.25, 0.5451], ["Pt", "4c", 0.4614, 0.25, 0.746], ["Al", "4c", 0.0671, 0.25, 0.4815], ["Al", "4c", 0.3063, 0.25, 0.2464], ["Al", "4c", 0.3145, 0.25, 0.8365], ["Al", "4c", 0.4659, 0.25, 0.3634]], "relaxed_in": "r²SCAN", "before_relaxation": {"source": "a calculated one from the Alexandria database", "space_group": "Pnma", "cell": {"a": 16.978, "b": 4.194, "c": 6.631}, "sites": [["Sc", "4c", 0.1417, 0.25, 0.0211], ["Pt", "4c", 0.216, 0.25, 0.5378], ["Pt", "4c", 0.4606, 0.25, 0.7447], ["Al", "4c", 0.0682, 0.25, 0.4872], ["Al", "4c", 0.3076, 0.25, 0.2412], ["Al", "4c", 0.3139, 0.25, 0.8279], ["Al", "4c", 0.4648, 0.25, 0.3571]]}}, "values": {"formation_energy_eV_per_atom": -0.993, "energy_above_hull_meV_per_atom": 40, "cohesive_energy_eV_per_atom": 5.24, "band_gap_eV": 0.0, "states_at_fermi_level_per_eV_per_atom": 0.44, "unenhanced_sommerfeld_coefficient_mJ_per_K2_per_mol_of_atoms": 1.04, "density_g_per_cm3": 7.74, "volume_Å3_per_atom": 16.64, "magnetic_order": "none", "formation_energy_with_spin_orbit_eV_per_atom": -0.988, "band_gap_with_spin_orbit_eV": 0.0, "states_at_fermi_level_with_spin_orbit_per_eV_per_atom": 0.43, "dimensions_of_bonding": 3, "is_polar": false, "nearest_neighbours_Å": {"Pt–Al": 2.5, "Sc–Al": 2.92}, "neighbours": {"Sc": "10 Al at 2.92 to 3.29 Å and 4 Pt (2 at 3.09 and 2 at 3.17 Å)", "Pt1": "7 Al at 2.50 to 2.56 Å and 2 Sc at 3.17 Å", "Pt2": "7 Al at 2.52 to 2.65 Å and 2 Sc at 3.09 Å", "Al1": "4 Pt (1 at 2.53, 1 at 2.54 and 2 at 2.65 Å), 5 Al (1 at 2.86, 2 at 3.04 and 2 at 3.08 Å) and 1 Sc at 3.29 Å", "Al2": "3 Pt (1 at 2.50 and 2 at 2.51 Å), 4 Al (1 at 2.74, 1 at 2.78 and 2 at 2.97 Å) and 3 Sc (2 at 2.92 and 1 at 3.13 Å)", "Al3": "4 Pt (1 at 2.54, 1 at 2.55 and 2 at 2.56 Å), 5 Al (1 at 2.74, 2 at 2.97 and 2 at 3.04 Å) and 3 Sc (2 at 3.03 and 1 at 3.15 Å)", "Al4": "3 Pt (2 at 2.52 and 1 at 2.55 Å), 4 Al (1 at 2.78, 1 at 2.86 and 2 at 3.00 Å) and 3 Sc (2 at 2.96 and 1 at 3.04 Å)"}, "lowest_mixture_of_other_formulas": [{"formula": "Sc2Pt6Al15", "space_group": "Cmcm", "share_of_atoms": 0.704, "formation_energy_eV_per_atom": -0.96, "structure_is_from": "OQMD"}, {"formula": "ScPtAl", "space_group": "Pnma", "share_of_atoms": 0.245, "formation_energy_eV_per_atom": -1.232, "structure_is_by_analogy": true}, {"formula": "Pt2Al3", "space_group": "P-3m1", "share_of_atoms": 0.051, "formation_energy_eV_per_atom": -1.083, "structure_is_from": "the Materials Project"}], "energy_above_that_mixture_meV_per_atom": 40}, "notes_on_the_results": {"notes": ["No lower state came from starting with parallel or opposed spins."]}, "run_times": {"relaxation_and_ground_state": ["The learned potential PET-MAD, first guess at the structure, which DFT may not use (28 atoms): 13 s on 4 vCPUs (Intel Xeon).", "r²SCAN single point (28 atoms, 24 k-points, spin-polarised): 28 s on 4 vCPUs (AMD EPYC).", "r²SCAN single point, 12 runs: from 7 s (28 atoms, 96 k-points, light settings) to 42 s (56 atoms, 48 k-points, spin-polarised, light settings) on 16 vCPUs, summing to 3.8 min.", "r²SCAN relaxation, 2 runs (28 atoms): 20 s (100 k-points, 5 steps) and 20 s (192 k-points, 4 steps) on 16 vCPUs (AMD EPYC).", "r²SCAN single point with band energies (28 atoms, 100 k-points, bands at 112 k-points): 25 s on 16 vCPUs (AMD EPYC).", "r²SCAN single point with density of states (28 atoms, 64 k-points, 512-point k-mesh for the density of states): 20 s on 16 vCPUs (AMD EPYC).", "r²SCAN+SOC single point with density of states (28 atoms, 64 k-points, 512-point k-mesh for the density of states): 52 s on 16 vCPUs (AMD EPYC).", "Together these used 1.7 vCPU-hours."]}}